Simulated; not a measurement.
{"formula": "Y2Sc4Ga3N3", "space_group": "C2/c", "property": "plasma frequency and Fermi velocity", "method": {"name": "r²SCAN", "program": "The DFT code and BoltzTraP2 26.3.1", "known_error": "In our tests on 28 metals, its plasma frequencies missed the measured ones by 13% in the median and were mostly too high, most of all in the magnets Fe and FeSn, at 1.7 and 2.6 times the measured."}, "notes": ["BoltzTraP2 interpolated the bands from 2913 irreducible k-points. The sums over the Fermi surface are at 300 K, without spin–orbit coupling. The plasma frequency is Drude's, unscreened. All electrons are taken to have one mean free path λ, which isn't calculated. Correlations that make electrons heavier are left out."], "structure": {"cell": {"a": 9.814, "b": 5.67, "c": 14.526, "beta": 103.28}, "sites": [["Y", "8f", 0.0441, 0.0827, 0.8875], ["Sc", "8f", 0.1103, 0.411, 0.0815], ["Sc", "8f", 0.2253, 0.4184, 0.4185], ["Ga", "4e", 0, 0.447, 0.25], ["Ga", "8f", 0.2341, 0.1495, 0.25], ["N", "4c", 0.25, 0.25, 0], ["N", "8f", 0.0843, 0.2528, 0.5]], "relaxed_in": "r²SCAN", "starting_structure": "a calculated one from the Open Quantum Materials Database"}, "values": {"plasma_frequency_eV": 1.83, "rms_fermi_velocity_1e5_m_per_s": 3.28, "resistivity_times_mean_free_path_1e-16_ohm_m2": 51.9, "lowest_plasma_frequency_eV": 1.13, "highest_plasma_frequency_eV": 2.12, "resistivity_times_mean_free_path_along_best_axis_1e-16_ohm_m2": 40.3, "resistivity_times_mean_free_path_along_worst_axis_1e-16_ohm_m2": 116}, "ground_state": {"method": "r²SCAN", "program": "dft", "energy_above_hull_meV_per_atom": 98, "magnetic_order": "none"}, "notes_on_the_results": {"notes": ["The plasma frequency is 2.12 eV along a, 2.08 along b and 1.13 normal to the ab plane, with a root mean square of 1.83. On their own k-mesh, these sums have 0.20 states per eV and atom at the Fermi level.", "The resistivity times λ is 40.3 × 10⁻¹⁶ Ω m² along a, 41.1 along b and 116 normal to the ab plane, with a harmonic mean of 51.9."]}, "run_times": {"this_property": ["r²SCAN single point with band energies, 12 runs (24 atoms, 120 k-points): from 11 s (bands at 57 k-points) to 2.8 min (bands at 971 k-points) on 16 vCPUs, summing to 19 min.", "BoltzTraP2, band interpolation and Boltzmann transport, 5 runs (24 atoms, 10 bands): from 3 s (57 irreducible k-points) to 36 s (2,913 irreducible k-points) on 4 vCPUs (Intel Xeon), summing to 56 s.", "Together these used 5.2 vCPU-hours."]}}